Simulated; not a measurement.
{"material": "amorphous Sm₀.₇Si₀.₃O₁.₆₅ on 4H-SiC", "family": "amorphous insulators on GaN and silicon carbide", "design": {"channel": "4H-SiC", "host": "Sm", "guest": "Si", "share": 0.3, "nitrogen": 0}, "what": "one periodic stack of amorphous Sm₀.₇Si₀.₃O₁.₆₅ and 4H-SiC(0001), with two interfaces", "formula": "Sm26C120H24O73Si131", "method": "Quenched from the melt with the learned potential PET-MAD, and partly relaxed in r²SCAN (our DFT code) with the channel's inner planes held. The barriers use this stack's line-up, HSE06 edges for the channel, and dielectric-dependent PBE0 edges for the vibrating glass. The channel is two mirrored halves, whose backs are capped with hydrogen and face each other across a gap.", "check_against_measurements": {"summary": "Barriers for holes were compared with 18 photoemission values from three groups, mostly of simple oxides on GaN. A change of insulator within one group's values was 0.63 eV off, against 1.03 eV for predicting no change, but among the metal oxides alone it was hardly better than predicting no change. Barriers for electrons failed the same check (1.6 eV off, no better than no change), and oxynitrides, the interface's own dipole and the other properties are unchecked.", "properties": {"barrier for holes": {"bar": "missed, with an error in a change of 0.63 eV, where 0.5 was allowed and predicting no change gives 1.03", "least_change_taken_as_resolved": "0.65 eV"}}, "failed": {"barrier for electrons": "an error in a change of 1.63 eV, against a bar of 0.50 and 1.60 for predicting no change"}}, "known_limit": "Against 12 measured cases on GaN and SiC, ten of this method's conduction edges were within about 0.8 eV, as often high as low. MgO's was about 3 eV too low, and that of an oxide of Al and Ti 1.5 eV too high. So a change in the barrier for electrons between insulators was no better than predicting none. Where our DFT code holds a lanthanide's 4f shell in the core, it uses pslibrary's PAW files with an added f projector. That projector was set by agreement with VASP, so a repeat in VASP isn't wholly independent.", "caveats": ["The learned potential treated Sm as Y. DFT has Sm with its 4f shell in the core, so the edges leave out any 4f levels.", "By our own rule, a cell is partly crystallised if its cations' strongest Bragg peak is over half a perfect crystal's. Glassy ones have 0.15 to 0.4 of it, and some lie between.", "The hybrid's gaps of these glasses can miss those of real films by about 2 eV either way. Silica's is 9.9 eV against a measured 8.9 (Afanas'ev and Stesmans, 2000), and MgO's barriers on GaN are 2.3 eV for holes and 0.1 for electrons, against a measured 1.2 and 2.8 (Supardan and colleagues, 2019)."], "quench_ps": 13.8, "partly_crystallised": false, "strongest_bragg_peak_of_the_cations": 0.324, "barriers_ev": {"electrons": 0.442, "holes": 2.526}, "r2scan_gap_at_one_k_point_ev": 3.088, "largest_force_left_ev_angstrom": 0.086, "structure_from_learned_potential": {"lattice_angstrom": [[9.228, 5.328, 0.0], [-9.228, 5.328, 0.0], [0.0, 0.0, 44.94]], "sites_fractional": [["Si", 0.9999, 0.4983, 0.61], ["Si", 0.1675, 0.8335, 0.6073], ["Si", 0.0058, 0.9979, 0.6076], ["Si", 0.1623, 0.3302, 0.6098], ["Si", 0.3372, 0.6649, 0.6111], ["Si", 0.3354, 0.1704, 0.6118], ["Si", 0.501, 0.4991, 0.6089], ["Si", 0.6745, 0.8406, 0.6115], ["Si", 0.4993, 0.0001, 0.6124], ["Si", 0.668, 0.3369, 0.6122], ["Si", 0.8395, 0.6674, 0.6079], ["Si", 0.8351, 0.1719, 0.6098], ["C", 0.1693, 0.6657, 0.5964], ["C", 0.3353, 0.0025, 0.5968], ["C", 0.1692, 0.1668, 0.5959], ["C", 0.3328, 0.4981, 0.5961], ["C", 0.5034, 0.8348, 0.5975], ["C", 0.5018, 0.3329, 0.5962], ["C", 0.6706, 0.6699, 0.5969], ["C", 0.8394, 0.0044, 0.5963], ["C", 0.6651, 0.1674, 0.5974], ["C", 0.8342, 0.4991, 0.5958], ["C", 0.0019, 0.8325, 0.5936], ["C", 0.0001, 0.3348, 0.5951], ["Si", 0.1673, 0.6661, 0.554], ["Si", 0.3344, 0.0011, 0.5542], ["Si", 0.1675, 0.1669, 0.5538], ["Si", 0.3329, 0.4997, 0.554], ["Si", 0.5006, 0.8338, 0.5547], ["Si", 0.5002, 0.3326, 0.5542], ["Si", 0.6671, 0.6675, 0.5541], ["Si", 0.8342, 0.0009, 0.5539], ["Si", 0.6658, 0.1668, 0.5546], ["Si", 0.833, 0.4991, 0.5538], ["Si", 0.0001, 0.8331, 0.5525], ["Si", 0.9999, 0.3337, 0.5536], ["C", 0.1667, 0.5, 0.5399], ["C", 0.3333, 0.8333, 0.5399], ["C", 0.1667, 1.0, 0.5399], ["C", 0.3333, 0.3333, 0.5399], ["C", 0.5, 0.6667, 0.5399], ["C", 0.5, 0.1667, 0.5399], ["C", 0.6667, 0.5, 0.5399], ["C", 0.8333, 0.8333, 0.5399], ["C", 0.6667, 1.0, 0.5399], ["C", 0.8333, 0.3333, 0.5399], ["C", 0.0, 0.6667, 0.5399], ["C", 0.0, 0.1667, 0.5399], ["Si", 0.1667, 0.5, 0.4977], ["Si", 0.3333, 0.8333, 0.4977], ["Si", 0.1667, 1.0, 0.4977], ["Si", 0.3333, 0.3333, 0.4977], ["Si", 0.5, 0.6667, 0.4977], ["Si", 0.5, 0.1667, 0.4977], ["Si", 0.6667, 0.5, 0.4977], ["Si", 0.8333, 0.8333, 0.4977], ["Si", 0.6667, 1.0, 0.4977], ["Si", 0.8333, 0.3333, 0.4977], ["Si", 0.0, 0.6667, 0.4977], ["Si", 0.0, 0.1667, 0.4977], ["C", 0.1667, 0.6667, 0.4837], ["C", 0.3333, 0.0, 0.4837], ["C", 0.1667, 0.1667, 0.4837], ["C", 0.3333, 0.5, 0.4837], ["C", 0.5, 0.8333, 0.4837], ["C", 0.5, 0.3333, 0.4837], ["C", 0.6667, 0.6667, 0.4837], ["C", 0.8333, 0.0, 0.4837], ["C", 0.6667, 0.1667, 0.4837], ["C", 0.8333, 0.5, 0.4837], ["C", 0.0, 0.8333, 0.4837], ["C", 0.0, 0.3333, 0.4837], ["Si", 0.1667, 0.6667, 0.4417], ["Si", 0.3333, 0.0, 0.4417], ["Si", 0.1667, 0.1667, 0.4417], ["Si", 0.3333, 0.5, 0.4417], ["Si", 0.5, 0.8333, 0.4417], ["Si", 0.5, 0.3333, 0.4417], ["Si", 0.6667, 0.6667, 0.4417], ["Si", 0.8333, 0.0, 0.4417], ["Si", 0.6667, 0.1667, 0.4417], ["Si", 0.8333, 0.5, 0.4417], ["Si", 0.0, 0.8333, 0.4417], ["Si", 0.0, 0.3333, 0.4417], ["C", 1.0, 0.5, 0.4278], ["C", 0.1667, 0.8333, 0.4278], ["C", 0.0, 0.0, 0.4278], ["C", 0.1667, 0.3333, 0.4278], ["C", 0.3333, 0.6667, 0.4278], ["C", 0.3333, 0.1667, 0.4278], ["C", 0.5, 0.5, 0.4278], ["C", 0.6667, 0.8333, 0.4278], ["C", 0.5, 1.0, 0.4278], ["C", 0.6667, 0.3333, 0.4278], ["C", 0.8333, 0.6667, 0.4278], ["C", 0.8333, 0.1667, 0.4278], ["Si", 1.0, 0.5, 0.3857], ["Si", 0.1667, 0.8333, 0.3857], ["Si", 0.0, 0.0, 0.3857], ["Si", 0.1667, 0.3333, 0.3857], ["Si", 0.3333, 0.6667, 0.3857], ["Si", 0.3333, 0.1667, 0.3857], ["Si", 0.5, 0.5, 0.3857], ["Si", 0.6667, 0.8333, 0.3857], ["Si", 0.5, 1.0, 0.3857], ["Si", 0.6667, 0.3333, 0.3857], ["Si", 0.8333, 0.6667, 0.3857], ["Si", 0.8333, 0.1667, 0.3857], ["C", 0.1667, 0.6667, 0.3717], ["C", 0.3333, 0.0, 0.3717], ["C", 0.1667, 0.1667, 0.3717], ["C", 0.3333, 0.5, 0.3717], ["C", 0.5, 0.8333, 0.3717], ["C", 0.5, 0.3333, 0.3717], ["C", 0.6667, 0.6667, 0.3717], ["C", 0.8333, 0.0, 0.3717], ["C", 0.6667, 0.1667, 0.3717], ["C", 0.8333, 0.5, 0.3717], ["C", 0.0, 0.8333, 0.3717], ["C", 0.0, 0.3333, 0.3717], ["H", 0.1667, 0.6667, 0.3478], ["H", 0.3333, 0.0, 0.3478], ["H", 0.1667, 0.1667, 0.3478], ["H", 0.3333, 0.5, 0.3478], ["H", 0.5, 0.8333, 0.3478], ["H", 0.5, 0.3333, 0.3478], ["H", 0.6667, 0.6667, 0.3478], ["H", 0.8333, 0.0, 0.3478], ["H", 0.6667, 0.1667, 0.3478], ["H", 0.8333, 0.5, 0.3478], ["H", 0.0, 0.8333, 0.3478], ["H", 0.0, 0.3333, 0.3478], ["Si", 0.0013, 0.5049, 0.9989], ["Si", 0.1682, 0.8363, 0.9998], ["Si", 0.0001, 0.0008, 0.9991], ["Si", 0.1682, 0.3379, 0.0009], ["Si", 0.3316, 0.6713, 0.0026], ["Si", 0.331, 0.1702, 0.9999], ["Si", 0.5, 0.5025, 0.0027], ["Si", 0.6641, 0.8339, 0.9985], ["Si", 0.4984, 0.0074, 0.9984], ["Si", 0.6663, 0.3376, 0.9981], ["Si", 0.8332, 0.6704, 0.9983], ["Si", 0.8351, 0.1712, 0.0002], ["C", 0.1653, 0.6693, 0.0146], ["C", 0.3332, 0.0043, 0.0138], ["C", 0.1643, 0.1696, 0.0137], ["C", 0.333, 0.5025, 0.0154], ["C", 0.5006, 0.8395, 0.0132], ["C", 0.5006, 0.3357, 0.0139], ["C", 0.6674, 0.67, 0.0137], ["C", 0.832, 0.0008, 0.0129], ["C", 0.6672, 0.1714, 0.0131], ["C", 0.8327, 0.5034, 0.0126], ["C", 0.9991, 0.8347, 0.0135], ["C", 0.0021, 0.3377, 0.0136], ["Si", 0.1659, 0.6671, 0.0562], ["Si", 0.3335, 0.0007, 0.0557], ["Si", 0.1659, 0.1669, 0.056], ["Si", 0.3328, 0.4999, 0.0569], ["Si", 0.5006, 0.8353, 0.0557], ["Si", 0.5006, 0.3334, 0.056], ["Si", 0.6675, 0.6677, 0.056], ["Si", 0.8329, 0.9998, 0.0555], ["Si", 0.6665, 0.1676, 0.0555], ["Si", 0.8331, 0.5006, 0.0552], ["Si", 0.9996, 0.8333, 0.0556], ["Si", 0.0004, 0.3341, 0.0559], ["C", 0.1667, 0.5, 0.0699], ["C", 0.3333, 0.8333, 0.0699], ["C", 0.1667, 1.0, 0.0699], ["C", 0.3333, 0.3333, 0.0699], ["C", 0.5, 0.6667, 0.0699], ["C", 0.5, 0.1667, 0.0699], ["C", 0.6667, 0.5, 0.0699], ["C", 0.8333, 0.8333, 0.0699], ["C", 0.6667, 1.0, 0.0699], ["C", 0.8333, 0.3333, 0.0699], ["C", 0.0, 0.6667, 0.0699], ["C", 0.0, 0.1667, 0.0699], ["Si", 0.1667, 0.5, 0.1121], ["Si", 0.3333, 0.8333, 0.1121], ["Si", 0.1667, 1.0, 0.1121], ["Si", 0.3333, 0.3333, 0.1121], ["Si", 0.5, 0.6667, 0.1121], ["Si", 0.5, 0.1667, 0.1121], ["Si", 0.6667, 0.5, 0.1121], ["Si", 0.8333, 0.8333, 0.1121], ["Si", 0.6667, 1.0, 0.1121], ["Si", 0.8333, 0.3333, 0.1121], ["Si", 0.0, 0.6667, 0.1121], ["Si", 0.0, 0.1667, 0.1121], ["C", 0.1667, 0.6667, 0.1261], ["C", 0.3333, 0.0, 0.1261], ["C", 0.1667, 0.1667, 0.1261], ["C", 0.3333, 0.5, 0.1261], ["C", 0.5, 0.8333, 0.1261], ["C", 0.5, 0.3333, 0.1261], ["C", 0.6667, 0.6667, 0.1261], ["C", 0.8333, 0.0, 0.1261], ["C", 0.6667, 0.1667, 0.1261], ["C", 0.8333, 0.5, 0.1261], ["C", 0.0, 0.8333, 0.1261], ["C", 0.0, 0.3333, 0.1261], ["Si", 0.1667, 0.6667, 0.1681], ["Si", 0.3333, 0.0, 0.1681], ["Si", 0.1667, 0.1667, 0.1681], ["Si", 0.3333, 0.5, 0.1681], ["Si", 0.5, 0.8333, 0.1681], ["Si", 0.5, 0.3333, 0.1681], ["Si", 0.6667, 0.6667, 0.1681], ["Si", 0.8333, 0.0, 0.1681], ["Si", 0.6667, 0.1667, 0.1681], ["Si", 0.8333, 0.5, 0.1681], ["Si", 0.0, 0.8333, 0.1681], ["Si", 0.0, 0.3333, 0.1681], ["C", 1.0, 0.5, 0.182], ["C", 0.1667, 0.8333, 0.182], ["C", 0.0, 0.0, 0.182], ["C", 0.1667, 0.3333, 0.182], ["C", 0.3333, 0.6667, 0.182], ["C", 0.3333, 0.1667, 0.182], ["C", 0.5, 0.5, 0.182], ["C", 0.6667, 0.8333, 0.182], ["C", 0.5, 1.0, 0.182], ["C", 0.6667, 0.3333, 0.182], ["C", 0.8333, 0.6667, 0.182], ["C", 0.8333, 0.1667, 0.182], ["Si", 1.0, 0.5, 0.2241], ["Si", 0.1667, 0.8333, 0.2241], ["Si", 0.0, 0.0, 0.2241], ["Si", 0.1667, 0.3333, 0.2241], ["Si", 0.3333, 0.6667, 0.2241], ["Si", 0.3333, 0.1667, 0.2241], ["Si", 0.5, 0.5, 0.2241], ["Si", 0.6667, 0.8333, 0.2241], ["Si", 0.5, 1.0, 0.2241], ["Si", 0.6667, 0.3333, 0.2241], ["Si", 0.8333, 0.6667, 0.2241], ["Si", 0.8333, 0.1667, 0.2241], ["C", 0.1667, 0.6667, 0.2381], ["C", 0.3333, 0.0, 0.2381], ["C", 0.1667, 0.1667, 0.2381], ["C", 0.3333, 0.5, 0.2381], ["C", 0.5, 0.8333, 0.2381], ["C", 0.5, 0.3333, 0.2381], ["C", 0.6667, 0.6667, 0.2381], ["C", 0.8333, 0.0, 0.2381], ["C", 0.6667, 0.1667, 0.2381], ["C", 0.8333, 0.5, 0.2381], ["C", 0.0, 0.8333, 0.2381], ["C", 0.0, 0.3333, 0.2381], ["H", 0.1667, 0.6667, 0.262], ["H", 0.3333, 0.0, 0.262], ["H", 0.1667, 0.1667, 0.262], ["H", 0.3333, 0.5, 0.262], ["H", 0.5, 0.8333, 0.262], ["H", 0.5, 0.3333, 0.262], ["H", 0.6667, 0.6667, 0.262], ["H", 0.8333, 0.0, 0.262], ["H", 0.6667, 0.1667, 0.262], ["H", 0.8333, 0.5, 0.262], ["H", 0.0, 0.8333, 0.262], ["H", 0.0, 0.3333, 0.262], ["O", 0.6601, 0.3382, 0.9611], ["O", 0.5742, 0.0546, 0.8429], ["O", 0.5911, 0.6616, 0.7917], ["Si", 0.2606, 0.2068, 0.7835], ["Sm", 0.3225, 0.4072, 0.6773], ["Sm", 0.9108, 0.0704, 0.6746], ["O", 0.4228, 0.7623, 0.8346], ["O", 0.326, 0.6269, 0.7717], ["Si", 0.4796, 0.9227, 0.8196], ["Si", 0.1803, 0.1, 0.8747], ["Sm", 0.1047, 0.5192, 0.7546], ["O", 0.5454, 0.4369, 0.8408], ["O", 0.3271, 0.652, 0.9663], ["O", 0.8697, 0.1797, 0.9095], ["O", 0.3428, 0.8264, 0.7018], ["O", 0.9432, 0.4339, 0.8824], ["O", 0.1024, 0.1945, 0.8783], ["O", 0.9958, 0.4946, 0.6466], ["O", 0.1866, 0.6971, 0.8934], ["Sm", 0.7526, 0.0694, 0.7549], ["Sm", 0.782, 0.5907, 0.8469], ["O", 0.1378, 0.0409, 0.7901], ["O", 0.1468, 0.83, 0.644], ["Si", 0.8325, 0.3372, 0.8014], ["Si", 0.7553, 0.8753, 0.8815], ["Si", 0.9897, 0.8277, 0.6644], ["O", 0.4865, 0.9944, 0.6493], ["O", 0.4837, 0.5097, 0.9654], ["O", 0.4307, 0.2475, 0.7852], ["O", 0.8437, 0.1785, 0.9637], ["O", 0.8605, 0.7401, 0.8084], ["O", 0.6365, 0.1865, 0.9055], ["Sm", 0.1067, 0.8275, 0.8091], ["Sm", 0.4662, 0.1997, 0.9294], ["Sm", 0.0306, 0.8346, 0.9323], ["O", 0.1459, 0.3147, 0.6456], ["O", 0.1102, 0.1911, 0.7005], ["O", 0.2508, 0.248, 0.7496], ["Sm", 0.4942, 0.626, 0.7399], ["Si", 0.0246, 0.6105, 0.8805], ["O", 0.5025, 0.0227, 0.9618], ["O", 0.6548, 0.8246, 0.9617], ["O", 0.1694, 0.8325, 0.9642], ["O", 0.4501, 0.0945, 0.7252], ["O", 0.7551, 0.4684, 0.7109], ["Sm", 0.8322, 0.3462, 0.6806], ["O", 0.5282, 0.4218, 0.9021], ["O", 0.3606, 0.4917, 0.863], ["O", 0.343, 0.9513, 0.8132], ["Sm", 0.5667, 0.3104, 0.7409], ["O", 0.9987, 0.4999, 0.9631], ["O", 0.9611, 0.4918, 0.791], ["O", 0.005, 0.2624, 0.7506], ["O", 0.604, 0.8627, 0.8958], ["Sm", 0.3404, 0.0265, 0.6812], ["O", 0.7217, 0.2583, 0.7731], ["Sm", 0.9915, 0.0921, 0.8208], ["O", 0.8627, 0.8056, 0.69], ["O", 0.8254, 0.9439, 0.7847], ["O", 0.8873, 0.2308, 0.8161], ["Sm", 0.3794, 0.6926, 0.8832], ["Sm", 0.6669, 0.0126, 0.9346], ["Sm", 0.5502, 0.8625, 0.6835], ["O", 0.0191, 0.6635, 0.8465], ["Si", 0.341, 0.5197, 0.9527], ["O", 0.8656, 0.6806, 0.645], ["O", 0.3335, 0.1748, 0.6484], ["O", 0.1926, 0.045, 0.908], ["Sm", 0.8481, 0.3669, 0.9306], ["Sm", 0.3801, 0.8829, 0.7506], ["O", 0.132, 0.7596, 0.7607], ["O", 0.194, 0.3626, 0.9619], ["O", 0.024, 0.5422, 0.7108], ["O", 0.7761, 0.1194, 0.7043], ["Sm", 0.7904, 0.1993, 0.8654], ["O", 0.1019, 0.8436, 0.6927], ["O", 0.3947, 0.5666, 0.9196], ["O", 0.4827, 0.4137, 0.7125], ["O", 0.7666, 0.7079, 0.7509], ["O", 0.8167, 0.9948, 0.8556], ["O", 0.5541, 0.9529, 0.7872], ["O", 0.3552, 0.2192, 0.866], ["O", 0.8586, 0.9042, 0.9109], ["Sm", 0.0399, 0.1572, 0.9271], ["O", 0.5008, 0.4931, 0.6449], ["O", 0.0116, 0.9731, 0.6452], ["O", 0.8254, 0.6766, 0.9613], ["O", 0.6801, 0.3565, 0.6487], ["Si", 0.4451, 0.4037, 0.8706], ["O", 0.7402, 0.3559, 0.8296], ["Sm", 0.4974, 0.2055, 0.8279], ["Sm", 0.6664, 0.5712, 0.6794], ["Si", 0.7624, 0.7687, 0.7839], ["O", 0.1069, 0.9856, 0.848], ["O", 0.2282, 0.3056, 0.8066], ["Sm", 0.6555, 0.6509, 0.9286], ["O", 0.9102, 0.6429, 0.8996], ["O", 0.6971, 0.8661, 0.6475], ["O", 0.0073, 0.0008, 0.9627], ["O", 0.6979, 0.7064, 0.8734], ["O", 0.3367, 0.6587, 0.6477], ["O", 0.2369, 0.4538, 0.7211], ["O", 0.3289, 0.1814, 0.9644], ["Si", 0.1405, 0.2809, 0.7309], ["Sm", 0.1686, 0.6655, 0.6749], ["O", 0.5154, 0.6504, 0.6928], ["Sm", 0.3874, 0.5525, 0.8134], ["Sm", 0.9456, 0.6978, 0.7281], ["O", 0.8389, 0.1848, 0.646], ["O", 0.5736, 0.862, 0.7344]]}, "structure_after_r2scan": {"lattice_angstrom": [[9.228, 5.328, 0.0], [-9.228, 5.328, 0.0], [0.0, 0.0, 44.94]], "sites_fractional": [["Si", 0.9987, 0.4965, 0.6095], ["Si", 0.1672, 0.8329, 0.6068], ["Si", 0.0052, 0.9961, 0.6065], ["Si", 0.1564, 0.3239, 0.6095], ["Si", 0.337, 0.6614, 0.6104], ["Si", 0.3347, 0.1709, 0.6107], ["Si", 0.5023, 0.4984, 0.6076], ["Si", 0.6737, 0.8366, 0.6111], ["Si", 0.4979, 0.9987, 0.6119], ["Si", 0.6667, 0.3353, 0.6115], ["Si", 0.8397, 0.6666, 0.6074], ["Si", 0.8317, 0.1681, 0.6095], ["C", 0.1692, 0.6647, 0.5963], ["C", 0.3346, 0.0018, 0.5964], ["C", 0.1678, 0.1651, 0.595], ["C", 0.3303, 0.4935, 0.596], ["C", 0.5026, 0.833, 0.5974], ["C", 0.5017, 0.3321, 0.5953], ["C", 0.6711, 0.6686, 0.596], ["C", 0.8382, 0.0022, 0.596], ["C", 0.6636, 0.1656, 0.5969], ["C", 0.8338, 0.4981, 0.5955], ["C", 0.0015, 0.8309, 0.593], ["C", 0.9975, 0.3321, 0.5949], ["Si", 0.1672, 0.6659, 0.5539], ["Si", 0.3343, 0.0011, 0.5541], ["Si", 0.1673, 0.1668, 0.5534], ["Si", 0.332, 0.4984, 0.5539], ["Si", 0.5006, 0.8335, 0.5547], ["Si", 0.5003, 0.3324, 0.5538], ["Si", 0.6676, 0.6673, 0.5538], ["Si", 0.834, 0.0006, 0.5538], ["Si", 0.6655, 0.1665, 0.5545], ["Si", 0.8329, 0.499, 0.5537], ["Si", 1.0, 0.8328, 0.5522], ["Si", 0.9994, 0.3332, 0.5535], ["C", 0.1667, 0.5, 0.5399], ["C", 0.3333, 0.8333, 0.5399], ["C", 0.1667, 1.0, 0.5399], ["C", 0.3333, 0.3333, 0.5399], ["C", 0.5, 0.6667, 0.5399], ["C", 0.5, 0.1667, 0.5399], ["C", 0.6667, 0.5, 0.5399], ["C", 0.8333, 0.8333, 0.5399], ["C", 0.6667, 1.0, 0.5399], ["C", 0.8333, 0.3333, 0.5399], ["C", 0.0, 0.6667, 0.5399], ["C", 0.0, 0.1667, 0.5399], ["Si", 0.1667, 0.5, 0.4977], ["Si", 0.3333, 0.8333, 0.4977], ["Si", 0.1667, 1.0, 0.4977], ["Si", 0.3333, 0.3333, 0.4977], ["Si", 0.5, 0.6667, 0.4977], ["Si", 0.5, 0.1667, 0.4977], ["Si", 0.6667, 0.5, 0.4977], ["Si", 0.8333, 0.8333, 0.4977], ["Si", 0.6667, 1.0, 0.4977], ["Si", 0.8333, 0.3333, 0.4977], ["Si", 0.0, 0.6667, 0.4977], ["Si", 0.0, 0.1667, 0.4977], ["C", 0.1667, 0.6667, 0.4837], ["C", 0.3333, 0.0, 0.4837], ["C", 0.1667, 0.1667, 0.4837], ["C", 0.3333, 0.5, 0.4837], ["C", 0.5, 0.8333, 0.4837], ["C", 0.5, 0.3333, 0.4837], ["C", 0.6667, 0.6667, 0.4837], ["C", 0.8333, 0.0, 0.4837], ["C", 0.6667, 0.1667, 0.4837], ["C", 0.8333, 0.5, 0.4837], ["C", 0.0, 0.8333, 0.4837], ["C", 0.0, 0.3333, 0.4837], ["Si", 0.1667, 0.6667, 0.4417], ["Si", 0.3333, 0.0, 0.4417], ["Si", 0.1667, 0.1667, 0.4417], ["Si", 0.3333, 0.5, 0.4417], ["Si", 0.5, 0.8333, 0.4417], ["Si", 0.5, 0.3333, 0.4417], ["Si", 0.6667, 0.6667, 0.4417], ["Si", 0.8333, 0.0, 0.4417], ["Si", 0.6667, 0.1667, 0.4417], ["Si", 0.8333, 0.5, 0.4417], ["Si", 0.0, 0.8333, 0.4417], ["Si", 0.0, 0.3333, 0.4417], ["C", 1.0, 0.5, 0.4278], ["C", 0.1667, 0.8333, 0.4278], ["C", 0.0, 0.0, 0.4278], ["C", 0.1667, 0.3333, 0.4278], ["C", 0.3333, 0.6667, 0.4278], ["C", 0.3333, 0.1667, 0.4278], ["C", 0.5, 0.5, 0.4278], ["C", 0.6667, 0.8333, 0.4278], ["C", 0.5, 1.0, 0.4278], ["C", 0.6667, 0.3333, 0.4278], ["C", 0.8333, 0.6667, 0.4278], ["C", 0.8333, 0.1667, 0.4278], ["Si", 1.0, 0.5, 0.3857], ["Si", 0.1667, 0.8333, 0.3857], ["Si", 0.0, 0.0, 0.3857], ["Si", 0.1667, 0.3333, 0.3857], ["Si", 0.3333, 0.6667, 0.3857], ["Si", 0.3333, 0.1667, 0.3857], ["Si", 0.5, 0.5, 0.3857], ["Si", 0.6667, 0.8333, 0.3857], ["Si", 0.5, 1.0, 0.3857], ["Si", 0.6667, 0.3333, 0.3857], ["Si", 0.8333, 0.6667, 0.3857], ["Si", 0.8333, 0.1667, 0.3857], ["C", 0.1667, 0.6667, 0.3717], ["C", 0.3333, 0.0, 0.3717], ["C", 0.1667, 0.1667, 0.3717], ["C", 0.3333, 0.5, 0.3717], ["C", 0.5, 0.8333, 0.3717], ["C", 0.5, 0.3333, 0.3717], ["C", 0.6667, 0.6667, 0.3717], ["C", 0.8333, 0.0, 0.3717], ["C", 0.6667, 0.1667, 0.3717], ["C", 0.8333, 0.5, 0.3717], ["C", 0.0, 0.8333, 0.3717], ["C", 0.0, 0.3333, 0.3717], ["H", 0.1667, 0.6667, 0.3478], ["H", 0.3333, 0.0, 0.3478], ["H", 0.1667, 0.1667, 0.3478], ["H", 0.3333, 0.5, 0.3478], ["H", 0.5, 0.8333, 0.3478], ["H", 0.5, 0.3333, 0.3478], ["H", 0.6667, 0.6667, 0.3478], ["H", 0.8333, 0.0, 0.3478], ["H", 0.6667, 0.1667, 0.3478], ["H", 0.8333, 0.5, 0.3478], ["H", 0.0, 0.8333, 0.3478], ["H", 0.0, 0.3333, 0.3478], ["Si", 0.0006, 0.5041, 0.9996], ["Si", 0.1699, 0.836, 0.0006], ["Si", 0.9971, 0.9958, 0.9995], ["Si", 0.1646, 0.3346, 0.0023], ["Si", 0.3308, 0.6696, 0.0026], ["Si", 0.3276, 0.1683, 1.0], ["Si", 0.498, 0.4995, 0.0035], ["Si", 0.6629, 0.8289, 0.9995], ["Si", 0.497, 0.005, 0.9991], ["Si", 0.664, 0.3345, 0.9985], ["Si", 0.8324, 0.666, 0.9995], ["Si", 0.8339, 0.1692, 0.0011], ["C", 0.1655, 0.6681, 0.015], ["C", 0.3331, 0.0044, 0.0143], ["C", 0.1613, 0.1662, 0.0141], ["C", 0.3314, 0.5008, 0.0158], ["C", 0.4994, 0.837, 0.0134], ["C", 0.4982, 0.3329, 0.0141], ["C", 0.6662, 0.6661, 0.0143], ["C", 0.8306, 0.9981, 0.0132], ["C", 0.6658, 0.169, 0.0135], ["C", 0.8312, 0.4997, 0.0133], ["C", 0.9991, 0.8319, 0.0138], ["C", 0.0, 0.3363, 0.0143], ["Si", 0.166, 0.6668, 0.0564], ["Si", 0.3336, 0.0009, 0.0559], ["Si", 0.1653, 0.1661, 0.0561], ["Si", 0.3326, 0.4998, 0.0571], ["Si", 0.5002, 0.8348, 0.0558], ["Si", 0.5002, 0.3327, 0.0561], ["Si", 0.6673, 0.6669, 0.0563], ["Si", 0.8327, 0.9992, 0.0556], ["Si", 0.6662, 0.1672, 0.0556], ["Si", 0.8327, 0.4997, 0.0555], ["Si", 0.9997, 0.8327, 0.0558], ["Si", 1.0, 0.3339, 0.0562], ["C", 0.1667, 0.5, 0.0699], ["C", 0.3333, 0.8333, 0.0699], ["C", 0.1667, 1.0, 0.0699], ["C", 0.3333, 0.3333, 0.0699], ["C", 0.5, 0.6667, 0.0699], ["C", 0.5, 0.1667, 0.0699], ["C", 0.6667, 0.5, 0.0699], ["C", 0.8333, 0.8333, 0.0699], ["C", 0.6667, 1.0, 0.0699], ["C", 0.8333, 0.3333, 0.0699], ["C", 0.0, 0.6667, 0.0699], ["C", 0.0, 0.1667, 0.0699], ["Si", 0.1667, 0.5, 0.1121], ["Si", 0.3333, 0.8333, 0.1121], ["Si", 0.1667, 1.0, 0.1121], ["Si", 0.3333, 0.3333, 0.1121], ["Si", 0.5, 0.6667, 0.1121], ["Si", 0.5, 0.1667, 0.1121], ["Si", 0.6667, 0.5, 0.1121], ["Si", 0.8333, 0.8333, 0.1121], ["Si", 0.6667, 1.0, 0.1121], ["Si", 0.8333, 0.3333, 0.1121], ["Si", 0.0, 0.6667, 0.1121], ["Si", 0.0, 0.1667, 0.1121], ["C", 0.1667, 0.6667, 0.1261], ["C", 0.3333, 0.0, 0.1261], ["C", 0.1667, 0.1667, 0.1261], ["C", 0.3333, 0.5, 0.1261], ["C", 0.5, 0.8333, 0.1261], ["C", 0.5, 0.3333, 0.1261], ["C", 0.6667, 0.6667, 0.1261], ["C", 0.8333, 0.0, 0.1261], ["C", 0.6667, 0.1667, 0.1261], ["C", 0.8333, 0.5, 0.1261], ["C", 0.0, 0.8333, 0.1261], ["C", 0.0, 0.3333, 0.1261], ["Si", 0.1667, 0.6667, 0.1681], ["Si", 0.3333, 0.0, 0.1681], ["Si", 0.1667, 0.1667, 0.1681], ["Si", 0.3333, 0.5, 0.1681], ["Si", 0.5, 0.8333, 0.1681], ["Si", 0.5, 0.3333, 0.1681], ["Si", 0.6667, 0.6667, 0.1681], ["Si", 0.8333, 0.0, 0.1681], ["Si", 0.6667, 0.1667, 0.1681], ["Si", 0.8333, 0.5, 0.1681], ["Si", 0.0, 0.8333, 0.1681], ["Si", 0.0, 0.3333, 0.1681], ["C", 1.0, 0.5, 0.182], ["C", 0.1667, 0.8333, 0.182], ["C", 0.0, 0.0, 0.182], ["C", 0.1667, 0.3333, 0.182], ["C", 0.3333, 0.6667, 0.182], ["C", 0.3333, 0.1667, 0.182], ["C", 0.5, 0.5, 0.182], ["C", 0.6667, 0.8333, 0.182], ["C", 0.5, 1.0, 0.182], ["C", 0.6667, 0.3333, 0.182], ["C", 0.8333, 0.6667, 0.182], ["C", 0.8333, 0.1667, 0.182], ["Si", 1.0, 0.5, 0.2241], ["Si", 0.1667, 0.8333, 0.2241], ["Si", 0.0, 0.0, 0.2241], ["Si", 0.1667, 0.3333, 0.2241], ["Si", 0.3333, 0.6667, 0.2241], ["Si", 0.3333, 0.1667, 0.2241], ["Si", 0.5, 0.5, 0.2241], ["Si", 0.6667, 0.8333, 0.2241], ["Si", 0.5, 1.0, 0.2241], ["Si", 0.6667, 0.3333, 0.2241], ["Si", 0.8333, 0.6667, 0.2241], ["Si", 0.8333, 0.1667, 0.2241], ["C", 0.1667, 0.6667, 0.2381], ["C", 0.3333, 0.0, 0.2381], ["C", 0.1667, 0.1667, 0.2381], ["C", 0.3333, 0.5, 0.2381], ["C", 0.5, 0.8333, 0.2381], ["C", 0.5, 0.3333, 0.2381], ["C", 0.6667, 0.6667, 0.2381], ["C", 0.8333, 0.0, 0.2381], ["C", 0.6667, 0.1667, 0.2381], ["C", 0.8333, 0.5, 0.2381], ["C", 0.0, 0.8333, 0.2381], ["C", 0.0, 0.3333, 0.2381], ["H", 0.1667, 0.6667, 0.262], ["H", 0.3333, 0.0, 0.262], ["H", 0.1667, 0.1667, 0.262], ["H", 0.3333, 0.5, 0.262], ["H", 0.5, 0.8333, 0.262], ["H", 0.5, 0.3333, 0.262], ["H", 0.6667, 0.6667, 0.262], ["H", 0.8333, 0.0, 0.262], ["H", 0.6667, 0.1667, 0.262], ["H", 0.8333, 0.5, 0.262], ["H", 0.0, 0.8333, 0.262], ["H", 0.0, 0.3333, 0.262], ["O", 0.6552, 0.3332, 0.9615], ["O", 0.5665, 0.0204, 0.8469], ["O", 0.5936, 0.6417, 0.7944], ["Si", 0.2705, 0.1805, 0.7842], ["Sm", 0.3251, 0.4067, 0.6746], ["Sm", 0.9345, 0.0818, 0.6744], ["O", 0.414, 0.7356, 0.8359], ["O", 0.322, 0.6119, 0.7733], ["Si", 0.4845, 0.8979, 0.8213], ["Si", 0.1736, 0.0756, 0.8744], ["Sm", 0.0986, 0.4982, 0.7551], ["O", 0.528, 0.4117, 0.8414], ["O", 0.3293, 0.6497, 0.9661], ["O", 0.8724, 0.1569, 0.9109], ["O", 0.35, 0.8337, 0.7032], ["O", 0.9755, 0.4199, 0.8841], ["O", 0.0839, 0.159, 0.8743], ["O", 0.9946, 0.4908, 0.646], ["O", 0.1671, 0.7003, 0.8992], ["Sm", 0.7659, 0.0653, 0.7562], ["Sm", 0.7712, 0.5662, 0.8462], ["O", 0.1442, 0.0138, 0.7859], ["O", 0.1483, 0.8316, 0.6434], ["Si", 0.8422, 0.3306, 0.8031], ["Si", 0.7432, 0.8454, 0.8811], ["Si", 0.9972, 0.8314, 0.6633], ["O", 0.4829, 0.9937, 0.6488], ["O", 0.4775, 0.5021, 0.9664], ["O", 0.4364, 0.2126, 0.7874], ["O", 0.8435, 0.1776, 0.9648], ["O", 0.864, 0.7203, 0.8069], ["O", 0.6388, 0.1742, 0.904], ["Sm", 0.1076, 0.7872, 0.809], ["Sm", 0.4574, 0.1782, 0.9294], ["Sm", 0.0301, 0.8028, 0.932], ["O", 0.1271, 0.2953, 0.6455], ["O", 0.1429, 0.1772, 0.7022], ["O", 0.2893, 0.2619, 0.7523], ["Sm", 0.4909, 0.6147, 0.7406], ["Si", 0.0157, 0.5875, 0.8831], ["O", 0.5006, 0.0189, 0.9624], ["O", 0.654, 0.8114, 0.9631], ["O", 0.1839, 0.8383, 0.9651], ["O", 0.4777, 0.1038, 0.7255], ["O", 0.7636, 0.4756, 0.7112], ["Sm", 0.8289, 0.3411, 0.6804], ["O", 0.5253, 0.4069, 0.9027], ["O", 0.3444, 0.4661, 0.8653], ["O", 0.3501, 0.9256, 0.8117], ["Sm", 0.5755, 0.321, 0.7426], ["O", 0.0022, 0.507, 0.9638], ["O", 0.9757, 0.4921, 0.7973], ["O", 0.0254, 0.2356, 0.7518], ["O", 0.5959, 0.8373, 0.8964], ["Sm", 0.3459, 0.0417, 0.6823], ["O", 0.7518, 0.2714, 0.7718], ["Sm", 0.9951, 0.0651, 0.8199], ["O", 0.8744, 0.8204, 0.6892], ["O", 0.8305, 0.9204, 0.7828], ["O", 0.8927, 0.2155, 0.8145], ["Sm", 0.3592, 0.675, 0.8856], ["Sm", 0.6672, 0.9962, 0.9357], ["Sm", 0.5677, 0.8798, 0.6845], ["O", 0.0139, 0.6434, 0.8499], ["Si", 0.3343, 0.5101, 0.9541], ["O", 0.872, 0.6833, 0.6445], ["O", 0.333, 0.1834, 0.6469], ["O", 0.1816, 0.0254, 0.9083], ["Sm", 0.849, 0.358, 0.9314], ["Sm", 0.3892, 0.8868, 0.7531], ["O", 0.1353, 0.74, 0.7599], ["O", 0.1863, 0.3577, 0.9638], ["O", 0.0273, 0.5327, 0.7103], ["O", 0.7829, 0.1133, 0.7049], ["Sm", 0.8008, 0.1776, 0.8659], ["O", 0.1075, 0.847, 0.6921], ["O", 0.3694, 0.5326, 0.9199], ["O", 0.4842, 0.4024, 0.7087], ["O", 0.7493, 0.6779, 0.7506], ["O", 0.8061, 0.96, 0.8544], ["O", 0.5728, 0.9398, 0.7905], ["O", 0.3494, 0.2017, 0.8704], ["O", 0.8491, 0.8687, 0.9095], ["Sm", 0.0588, 0.1525, 0.9287], ["O", 0.5094, 0.4985, 0.6433], ["O", 0.0183, 0.9735, 0.6435], ["O", 0.8269, 0.665, 0.9627], ["O", 0.6753, 0.3526, 0.6479], ["Si", 0.4362, 0.3861, 0.8723], ["O", 0.7366, 0.331, 0.8305], ["Sm", 0.4857, 0.1714, 0.8327], ["Sm", 0.6729, 0.5822, 0.6788], ["Si", 0.7599, 0.7461, 0.7837], ["O", 0.1273, 0.9657, 0.8469], ["O", 0.2312, 0.2677, 0.8089], ["Sm", 0.655, 0.6305, 0.929], ["O", 0.8787, 0.5871, 0.9011], ["O", 0.6974, 0.8529, 0.6469], ["O", 0.9986, 0.9861, 0.9632], ["O", 0.6782, 0.6762, 0.8725], ["O", 0.3374, 0.6466, 0.6467], ["O", 0.2404, 0.4403, 0.7217], ["O", 0.3178, 0.1789, 0.9644], ["Si", 0.1653, 0.2697, 0.732], ["Sm", 0.1776, 0.6685, 0.6744], ["O", 0.511, 0.6508, 0.6928], ["Sm", 0.3809, 0.5223, 0.815], ["Sm", 0.9517, 0.6982, 0.728], ["O", 0.8278, 0.1728, 0.6457], ["O", 0.5775, 0.8563, 0.7361]]}, "definitions": "The barrier for holes is the channel's valence edge less the insulator's, and that for electrons is the insulator's conduction edge less the channel's. By our own rule, the glass's valence edge passes over one filled level for every 20 anions, which in oxides usually puts it 0.2 to 0.7 eV under the highest, and with nitrogen can put it further. Its conduction edge passes over up to as many empty levels that are spread over fewer than ten atoms.", "run_times": ["r²SCAN and HSE06 on the channel's crystal in our DFT code (8 atoms): 8 s on 16 vCPUs (Intel Xeon).", "melt, quench and vibrations of the glass with PET-MAD, 6 runs (98 atoms): 965 to 2,039 s each on 4 vCPUs (AMD EPYC, Intel Xeon).", "r²SCAN relaxation of the glass in our DFT code, 6 runs (98 atoms): 148 to 1,023 s each on 16 vCPUs (Intel Xeon).", "levels of the glass in our DFT code, once with HSE06 and twice with dielectric-dependent PBE0, 6 runs (98 atoms): 251 to 638 s each on 16 vCPUs (Intel Xeon).", "melt and quench of the insulator on the channel with PET-MAD, 10 runs (278 atoms): 823 to 2,029 s each on 16 vCPUs (AMD EPYC, Intel Xeon).", "r²SCAN relaxation of the stack in our DFT code, 10 runs (374 atoms): 211 to 710 s each on 16 vCPUs (Intel Xeon)."]}